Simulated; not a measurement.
{"formula": "La2MgTiO6", "space_group": "P2_1/c", "property": "the electronic and static permittivities, Born charges and optical vibrations at Γ", "method": {"name": "the dielectric response, starting from the crystal as relaxed in PBE+D3", "program": "our DFT code", "run_in": "PBE+D3", "as_run": ["Our DFT code calculated the response to a field and the vibrations at Γ by perturbation theory in PBE+D3, for the relaxed crystal."], "by_quantity": ["birefringence: PBE+D3, of the electrons alone, at long wavelengths; in size", "refractive index: PBE+D3, of the electrons alone, at long wavelengths"], "in_general": "Perturbation theory gives the electronic permittivity and, except in most magnets, the Born charges. Where it can't take the ground state's functional, another stands in. Harmonic vibrations give the ions' part. Against measurements, r²SCAN's electronic permittivity was typically 5% off (HSE06's 2%), at worst 31% high or 66% low, and the top frequency 3%. Across 120 crystals, r²SCAN's static permittivity was typically 4% off below 20, and 21% above. Our DFT code gives the electrons' response and force constants. A repeat uses VASP. Our own scripts take slopes where runs give only forces or Berry phases, impose symmetry and sum rules, find the modes, and apply Gonze and Lee's formulas."}, "notes": ["Our DFT code calculated the response to a field and the vibrations at Γ by perturbation theory in PBE+D3, for the relaxed crystal."], "structure": {"cell": {"a": 5.548, "b": 5.595, "c": 9.612, "beta": 125.17}, "sites": [["La", "4e", 0.2568, 0.0359, 0.7494], ["Mg", "2a", 0, 0, 0], ["Ti", "2d", 0.5, 0, 0.5], ["O", "4e", 0.1765, 0.0192, 0.2568], ["O", "4e", 0.2616, 0.7057, 0.0417], ["O", "4e", 0.3385, 0.2183, 0.0436]], "relaxed_in": "PBE+D3", "starting_structure": "a measured one from the Crystallography Open Database"}, "values": {"electronic_permittivity": 5.21, "static_permittivity": 32.9, "refractive_index": 2.282, "birefringence": 0.034, "lowest_optical_vibration_at_Γ_in_cm⁻¹": 86, "highest_vibration_at_Γ_without_the_longitudinal_shift_in_cm⁻¹": 693, "highest_vibration_at_Γ_with_the_longitudinal_shift_in_cm⁻¹": 693}, "notes_on_the_results": {"notes": ["Electronic permittivity ε∞, with the ions held: 5.18 along b, and from 5.14 to 5.30 in the plane of a and c, with a mean of 5.21. Well below the gap and above the vibrations, the mean gives a refractive index of 2.282, and the birefringence is 0.034.", "Born charges in e, as means over directions: La +4.29, Mg +2.45, Ti +5.12, O1 −2.71 (principal values −3.46, −2.62 and −2.04), O2 −2.67 (principal values −3.35, −2.38 and −2.29), O3 −2.70 (principal values −3.56, −2.39 and −2.15).", "Static permittivity, with the ions free and the cell held: 33.8 along b, and from 31.4 to 33.5 in the plane of a and c, with a mean of 32.9. Of the 27.7 that the ions add to the mean, 6.23 comes from the vibration at 161 cm⁻¹ (kinetic energy 49% O, 35% La and 12% Ti), 5.66 from that at 157 cm⁻¹ (58% O and 29% La) and 5.33 from that at 169 cm⁻¹ (52% O, 31% La and 12% Ti). The lowest vibration that adds 0.1 or more is at 97 cm⁻¹ (88% La), and adds 0.35. The polar vibrations' mean frequency, weighted by what each adds and taken over inverse squares, is 186 cm⁻¹.", "Optical vibrations at Γ, without the longitudinal shift, run from 86 to 693 cm⁻¹, and number 57. The lowest one's kinetic energy is 93% La, and the highest one's 100% O. With the field that a long polar wave brings, the polar vibrations reach 664 cm⁻¹ at most, so the highest frequency is still the 693 of one that isn't polar."]}, "run_times": {"this_calculation": ["Our DFT code, PBE+D3 DFPT Γ-point phonons, permittivity and Born charges with their ground state (20 atoms, 36 k-points, 144-point k-mesh for the field's response in a reduced basis): 3.5 min on 16 vCPUs (AMD EPYC)."]}}